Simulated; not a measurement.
{"formula": "Sr3P2", "space_group": "Ia-3", "property": "orbital make-up of the electronic states", "method": {"name": "r²SCAN+rVV10, with Löwdin's projections of the states", "program": "our DFT code", "known_error": "In our tests on 61 crystals, our DFT code and VASP agreed within 0.05 eV on a centre and 1 point on a share nine times in ten, but another choice of orbitals often changes a share by 10 to 60% of itself, and typically moves a centre by 0.1 eV, or by 0.3 for an early metal's d and 0.7 for a metal's p."}, "notes": ["Our DFT code projects the states on free atoms' orbitals, made orthogonal by Löwdin's method, and our own script averages over energy, so counts and shares are approximate.", "A shell's centre is the mean energy of the middle 80% of its filled states, over all its element's atoms, and its marks are the means around their 10% and 90% points. Its count includes its share of the bonds, so a formally empty shell has one too.", "Energies are from the valence-band top, and states are counted down to −17 eV. A shell may have gaps between its marks, so its centre is a mean and needn't be a level. Weight in a distant band can pull a mark far out, and the centre too.", "The shares of the highest filled and the lowest empty state are means over any states that are degenerate with them. Those within 0.3 eV can differ, since a flatter band nearby can outweigh that state.", "The empty d shell of Sr is projected on for the shares, and not for the counts.", "The d shell of Sr is wide enough to take in part of the neighbours' states, so its weight in the filled states can be too high.", "The remaining notes are on the crystal's structure and ground state.", "The gap in r²SCAN+rVV10 is typically 20 to 30% too narrow, by our tests."], "caution": "Some of these results are doubtful; see the notes after them.", "structure": {"cell": {"a": 14.187}, "sites": [["Sr", "48e", 0.0967, 0.1392, 0.6321], ["P", "8a", 0, 0, 0], ["P", "24d", 0.287, 0, 0.25]], "relaxed_in": "r²SCAN+rVV10", "starting_structure": "a guess, made by putting other elements into another crystal's structure, and relaxing or resizing it with learned potentials"}, "values": {"filled_shells": {"P 3p": {"electrons_per_atom": 5.0, "centre_eV": -0.48, "lower_mark_eV": -1.3, "upper_mark_eV": -0.1}}, "shares_within_0.3_eV_of_the_valence_band_top_percent": {"P 3p": 76, "Sr 4d": 21, "the rest": 3}, "shares_within_0.3_eV_of_the_conduction_band_bottom_percent": {"Sr 4d": 19, "P 3p": 5, "the rest": 76}, "shares_of_the_highest_filled_state_percent": {"P 3p": 87, "Sr 4d": 9, "the rest": 5}, "shares_of_the_lowest_empty_state_percent": {"Sr 4d": 16, "the rest": 84}}, "ground_state": {"method": "r²SCAN+rVV10", "program": "our DFT code", "energy_above_hull_meV_per_atom": 28, "magnetic_order": "none"}, "notes_on_the_results": {"notes": ["The rest of the states lies in shells that aren't named, such as most elements' outer s, or in no orbital, as between the atoms. At the conduction-band bottom it is so large that the named shells are a poor description. Most metals' empty p shells aren't projected on, so their neighbours' counts and shares take in part of that weight.", "The remaining notes are on the crystal's structure and ground state.", "The crystal lies 28 meV per atom above another structure of this formula, one from the Materials Project in space group I-42d."]}, "run_times": {"this_property": ["Our DFT code, r²SCAN+rVV10 single point with density of states, 2 runs (40 atoms, 3×3×3 k-mesh, 6×6×6 k-mesh for the density of states): 84 s to 1.8 min each on 16 vCPUs.", "Of these, the runs added for the analysis of the shells (methods run: r²SCAN+rVV10) used 22 vCPU-minutes.", "Of these, the runs added for the analysis of the band edges (methods run: r²SCAN+rVV10) used 29 vCPU-minutes.", "A calculation may also rest on runs that weren't added for it."]}}